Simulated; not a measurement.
{"formula": "Sr3InRhO6", "space_group": "R-3c", "property": "point defect", "of": {"defect": "interstitial H"}, "method": {"name": "HSE06 supercell at one k-point, with the atoms held where r²SCAN left them after a search in PBEsol, and corrected for its size", "program": "VASP 6.6.1, with our DFT code for the band gap and the permittivities, and pydefect 0.10.1 for the correction", "known_error": "Hydrogen's levels were 0.09 eV from measured ones on average in eight semiconductors, though in wide gaps it came out deep where a shallow state is also seen."}, "notes": ["Charges from +1 to −1 were calculated, in a supercell of 66 atoms whose images lie 9.6 Å apart. There, at one mean-value k-point, away from Γ, VASP relaxed eleven defect structures with PBEsol, and then, with r²SCAN, the best at each charge that the defect held. A relaxation stops, often at its first step in the second functional, once it is predicted to gain under 4 meV more in the first or 8 meV in the second, and that gain is counted. One that runs out of steps may have up to 50 meV left. The size correction (after Kumagai and Oba) uses a static permittivity of 12.1 to 13.8 by axis.", "Only its likeliest places were calculated, so a lower one may have been missed. Only the nearest neighbours are listed, so longer bonds may be left out.", "In such a compound of Rh, HSE06's gap may be too wide as well as too narrow, and the levels' depths err with it.", "The remaining notes are on the crystal's structure and ground state.", "The gap of an oxide of Zn, Cd, In or tetravalent Sn in r²SCAN is often half the real one."], "values": {"host_band_gap_eV": 3.32, "stable_charges": [1, -1], "further_charges_may_be_stable": true, "transition_levels": [{"charges": "+1/-1", "above_valence_band_eV": 2.34, "below_conduction_band_eV": 0.98}]}, "structure": {"cell": {"a": 9.631, "c": 11.425}, "sites": [["Sr", "18e", 0.3694, 0, 0.25], ["In", "6a", 0, 0, 0.25], ["Rh", "6b", 0, 0, 0], ["O", "36f", 0.0206, 0.1748, 0.385]], "relaxed_in": "r²SCAN", "starting_structure": "a calculated one from the Materials Project"}, "ground_state": {"method": "r²SCAN", "program": "our DFT code", "energy_above_hull_meV_per_atom": 0, "magnetic_order": "none"}, "notes_on_the_results": {"notes": ["VASP then ran HSE06 on three of the defect's structures and on the perfect cell, with the atoms held. Those are the states that were stable in r²SCAN or might become so, and the hybrid hasn't tested any other charge. The valence-band top is the perfect cell's highest level, moved by r²SCAN's step from its k-point to the true top, and the gap of 3.3 eV is HSE06's by our DFT code.", "As the Fermi level rises through the gap, the defect's charge goes from +1 to −1. (+1/−1) lies 2.34 eV above the valence-band top and 0.98 eV below the conduction-band bottom. It takes more than one electron at once, but there the charge 0 lies 0.04 eV higher, so near that a negative U isn't shown.", "Counting from the valence-band top, the study from r²SCAN's energies, in the same gap, has (+1/−1) at 2.25 eV.", "At a charge of +1, it has 1 O at 1.00 Å. At a charge of −1, it has 1 In at 1.76 Å and 2 Sr at 2.22 Å."]}, "run_times": {"this_property": ["Our DFT code, r²SCAN single point (22 atoms, 32 k-points): 10 s on 4 vCPUs (AMD EPYC).", "Our DFT code, HSE06 single point (22 atoms, 32 k-points): 38 s on 16 vCPUs (AMD EPYC).", "Our DFT code, r²SCAN single point with band energies (22 atoms, 54 k-points, bands at 4 k-points): 15 s on 4 vCPUs (AMD EPYC).", "Our DFT code, r²SCAN DFPT Γ-point phonons, permittivity and Born charges with their ground state (22 atoms, 54 k-points, further k-points of its own for the field's response): 60 s on 16 vCPUs (AMD EPYC).", "pydefect, finite-size charge corrections, 13 runs: 2 to 3 s each on 4 vCPUs (AMD EPYC), summing to 29 s.", "Its runs, timed or not, include those on the perfect crystal, and the semilocal search for the defect's structures."]}}